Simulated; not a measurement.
{"formula": "KAu(SeO4)2", "space_group": "C2/m", "property": "spin–orbit splittings at the band edges", "method": {"name": "r²SCAN with spin–orbit coupling", "program": "dft", "known_error": "In our tests on 11 semiconductors with no atom heavier than tellurium, r²SCAN's split-off energies were typically 5% under the measured ones (in Carrier and Wei, arXiv:cond-mat/0403409), while its gaps are usually too narrow, and its spin splittings have had only one test against measurement (Sakano et al., arXiv:1205.3005)."}, "notes": ["The bands, and so the gap, were made self-consistent with spin–orbit coupling, with no atom moved.", "The crystal has an inversion, which with time reversal keeps every level twofold, so no band's spins are split.", "Coordinates of k are in the reciprocal axes of the conventional cell.", "The remaining notes are on the crystal's structure and ground state.", "In our tests on compounds of Rh, Ir, Pd, Pt or Au with oxygen or a halogen, the gap in r²SCAN was typically 30 to 50% narrower than HSE06's, which may itself be too wide."], "values": {"r²SCAN_gap_without_the_coupling_eV": 1.87, "r²SCAN_gap_with_the_coupling_eV": 1.92, "valence_top_at": "zone-boundary point k = (0.5, 0.5, 0)", "conduction_bottom_at": "near k = (0, 0.5, 0.5)", "valence_spin_splitting_meV": 0, "valence_spin_splitting_coefficient_α_eV_Å": 0, "conduction_spin_splitting_meV": 0, "conduction_spin_splitting_coefficient_α_eV_Å": 0}, "structure": {"cell": {"a": 10.766, "b": 5.249, "c": 7.172, "beta": 117.15}, "sites": [["K", "2a", 0, 0, 0], ["Au", "2d", 0, 0.5, 0.5], ["Se", "4i", 0.2009, 0, 0.6613], ["O", "4i", 0.1717, 0, 0.4201], ["O", "4i", 0.3601, 0, 0.8408], ["O", "8j", 0.1194, 0.2485, 0.7164]], "relaxed_in": "r²SCAN", "starting_structure": "a calculated one, made by putting other elements into a structure from the Materials Project or the Crystallography Open Database and relaxing it with the learned potential PET-OMat"}, "ground_state": {"method": "r²SCAN", "program": "dft", "energy_above_hull_meV_per_atom": 0, "magnetic_order": "none"}, "notes_on_the_results": {"notes": ["Without the coupling, neither edge is a threefold level that lies clear of the other bands, so no split-off energy is given."]}, "run_times": {"this_property": ["r²SCAN+SOC single point with band energies (12 atoms, 60 k-points, with a search for the band edges over many further k-points): 21 s on 16 vCPUs (Intel Xeon)."]}}